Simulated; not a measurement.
{"formula": "CaB6", "space_group": "Pm-3m", "property": "relaxed structure and ground state", "method": {"name": "vdW-DF3-opt2", "program": "VASP 6.6.1", "in_general": "The crystal is relaxed with density functional theory in VASP, a plane-wave PAW code, using vdW-DF3-opt2, a nonlocal van der Waals functional, with spin. DFT starts from a learned potential's guess (PET-MAD or PET-OMat) where that lies near the starting structure, and from the starting structure too where the guess goes far. A few collinear magnetic orders are tried wherever a moment survives, and the relaxation keeps the starting symmetry unless such an order lowers it. All this is at 0 K, for perfectly ordered crystals, without zero-point energy, spin–orbit coupling or a Hubbard U. VASP gives the energies, forces and stresses, and our own optimiser moves the atoms and the cell, with the stress corrected for the finite cutoff."}, "structure": {"cell": {"a": 4.126}, "sites": [["Ca", "1a", 0, 0, 0], ["B", "6f", 0.2008, 0.5, 0.5]], "relaxed_in": "vdW-DF3-opt2", "starting_structure": "a measured one from the Crystallography Open Database", "before_relaxation": {"space_group": "Pm-3m", "cell": {"a": 4.15}, "sites": [["Ca", "1a", 0, 0, 0], ["B", "6f", 0.2, 0.5, 0.5]]}}, "values": {"volume_Å3_per_atom": 10.03, "density_g_per_cm3": 2.48, "formation_energy_eV_per_atom": -0.412, "band_gap_eV": 0.0, "magnetic_order": "none"}, "measured": ["Measured at an unlisted temperature: a = 4.150 Å (Zeitschrift für Physikalische Chemie, Abteilung B: Chemie der Elementarprozesse, Aufbau der Materie 19, 314, 1932; COD 1010302). Cells that old were often given in kX units, and so may be 0.2% too short. The relaxed volume is 1.7% smaller. In the measured cell, the relaxed fractional coordinates put every atom within 0.01 Å of its measured place."], "notes_on_the_results": {"notes": ["Relaxed CaB₆: space group Pm-3m, 7 atoms in the primitive cell, 10.03 Å³ per atom, 2.48 g/cm³", "Neighbours: Ca has 24 B at 3.03 Å. B has 5 B (1 at 1.66 and 4 at 1.75 Å) and 4 Ca at 3.03 Å.", "Formation energy: −0.412 eV per atom, from fcc Ca (space group Fm-3m) and α-rhombohedral B (space group R-3m).", "Magnetism: no moments survive from a start with parallel spins.", "Band gap (vdW-DF3-opt2): none, as the valence and conduction bands overlap, by at least 0.07 eV. The density of states at the Fermi level, averaged over about 0.1 eV, is 0.04 per eV per atom."]}, "run_times": {"this_calculation": ["VASP, vdW-DF3-opt2 single point, 2 runs (7 atoms): 10 s (54 k-points, spin-polarised, light settings) and 14 s (7×7×7 k-mesh) on 16 vCPUs.", "The learned potential PET-OMat, finite-difference Hessian to precondition DFT's relaxation (7 atoms): 12 s on 4 vCPUs (Intel Xeon).", "VASP, vdW-DF3-opt2 relaxation (7 atoms, 128 k-points, 4 steps): 23 s on 16 vCPUs (AMD EPYC).", "VASP, vdW-DF3-opt2 single point with band energies (7 atoms, 7×7×7 k-mesh, bands at 320 k-points): 47 s on 16 vCPUs (AMD EPYC).", "Together these used 26 vCPU-minutes."]}}